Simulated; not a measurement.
{"formula": "TiV2Ni", "space_group": "P4mm", "property": "optical response and colour of a metal", "method": {"name": "r²SCAN", "program": "dft", "known_error": "In our tests on 21 metals, its reflectance near 633 nm missed the measured one by 4 percentage points in the median, but by 19 to 28 in copper, TiN and AuAl₂, and in an earlier test by 38 in VN."}, "notes": ["The spectrum is that of independent particles, without local fields or spin–orbit coupling. The free electrons' damping isn't calculated, but taken as 0.1 eV. The transitions between bands are smeared by 0.1 eV, and their lifetimes, which would smooth peaks and dips, are left out.", "A reflectance is a flat surface's at normal incidence, and the colour is that of its mirror reflection in daylight. They and ε are means over polarisations. The film is free-standing and has that mean ε, and the sunlight is AM1.5G. The sphere is far smaller than the wavelength, and a value for a range is a mean over photon energy. The dip is the lowest clear local minimum from 390 to 750 nm, and its place is only rough.", "These are the figures of the magnetic order that is given, and can change much with that order. The plasma energy and colour can be far off if the moments are false.", "The lowest plasmon is taken as the first energy at which ε₁ rises through zero with an ε₂ under 2, or under 5 if that zero is sharp. The strongest peak of energy loss can lie far higher. Over 8 eV ε₁ often grazes zero, so the plasmon can be many eV wide, and another zero could have counted. Its energy hasn't been tested against measurement.", "The remaining notes are on the crystal's structure and ground state.", "r²SCAN can give a metal moments that are too large, or that the real one lacks, and can choose the wrong order."], "structure": {"cell": {"a": 3.013, "c": 5.915}, "sites": [["Ti", "1a", 0, 0, 0], ["V", "1a", 0, 0, 0.5016], ["V", "1b", 0.5, 0.5, 0.2691], ["Ni", "1b", 0.5, 0.5, 0.7504]], "relaxed_in": "r²SCAN", "starting_structure": "a calculated one from the Alexandria database"}, "values": {"unscreened_plasma_energy_of_free_electrons_eV": 3.32, "least_unscreened_plasma_energy_over_polarisations_eV": 3.17, "polarisation_of_plasmon_and_onset": "none, as they are those of the mean ε", "lowest_plasmon_eV": 15.32, "interband_onset_eV": null, "reflectance_percent": {"450 nm": 53, "550 nm": 56, "633 nm": 62, "650 nm": 62}, "permittivity_at_633_nm": {"ε1": -4.6, "ε2": 25}, "dip_in_reflectance": {"wavelength_nm": 440, "reflectance_percent": 53}, "interband_ε2": {"0.5 eV": 108, "0.75 eV": 77, "1 eV": 49, "1.25 eV": 41, "1.5 eV": 36, "2 eV": 24, "3 eV": 20, "5 eV": 11}, "plasmonic_quality_−ε1/ε2_at_633_nm": 0.19, "colour_CIELAB": {"L*": 80, "a*": 2, "b*": 3, "C*": 4}, "sunlight_absorbed_by_an_opaque_piece_percent": 37, "daylight_through_a_10_nm_film_percent": 20, "width_of_hyperbolic_range_eV": 0.0, "absorption_of_a_small_sphere_in_water_um2_per_um3": {"400 to 700 nm": 12, "700 to 1350 nm": 3.8}, "mean_interband_ε2_from_800_to_2500_nm": 58}, "ground_state": {"method": "r²SCAN", "program": "dft", "energy_above_hull_meV_per_atom": 75, "magnetic_order": "antiferromagnetic"}, "notes_on_the_results": {"notes": ["The free electrons' plasma energy is 3.32 eV (3.4 across c and 3.2 along c). The mean ε₁ first rises through zero at 2.77 eV, but with an ε₂ of 19 that is too damped to count as a plasmon. The lowest zero that is sharp, or has little loss, is the plasmon at 15.32 eV.", "The mean ε₂ of the transitions between bands is already over 1 at 0.3 eV, the lowest energy that is looked at, so no onset is given. A clear window, in which it stays under 1 just above the plasmon, is looked for only where the plasmon lies under 5 eV.", "At 633 nm, by axis, ε is −8.2 + 22i across c and 2.5 + 30i along c. Depending on the polarisation, it reflects 63% across c and 59% along c, a contrast of 4 points.", "The absorption of a small sphere of it in water has no strong, clear peak between 0.5 and 5 eV, but rises to 41 μm² per μm³ by 5 eV. The sphere's plasmon needs ε₁ near −3.5 and a small ε₂.", "From 1.42 eV to 2.44 eV, ε₁ is negative for one polarisation and positive for another, and that is the widest of several such stretches. But to count as hyperbolic it has to be larger in size than ε₂ in both, and no such range is 0.05 eV wide. Within that stretch it comes nearest at 1.76 eV, where ε is −11 + 29i across c and 5.7 + 28i along c."]}, "run_times": {"this_property": ["r²SCAN single point with independent-particle optics (8 atoms, 2,048 k-points, 133 bands, k·p interpolation between the k-points, spin-polarised): 1.8 min on 16 vCPUs (AMD EPYC)."]}}